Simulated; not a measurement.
{"formula": "Ce2S3F", "space_group": "Ibam", "property": "relaxed structure and formation energy", "method": {"name": "r²SCAN", "program": "dft", "known_error": "On compounds other than oxides and halides in our tests, it missed measured formation enthalpies by 0.06 eV per atom and volumes by 1.6% on average. Its competing phases and elements may have used any of our builds. Put on one zero, their energies agreed within 0.13 meV per atom in nine of ten, but about one magnetic run in fifty ended in another state."}, "notes": ["A learned potential took the relaxation's first steps, and DFT finished it. No distortion of lower symmetry was looked for, except any that an order of spins or orbitals brings, so the crystal may be unstable against one.", "The hull is built from a list of measured and predicted phases of these elements, in the same method. Most of those were relaxed by a learned potential and then loosely by DFT, which in a few left the potential's cell as it was.", "A label such as S1 counts that element's sites, in the structure's order.", "The formation energy is relative to fcc Ce, orthorhombic S₈ and F₂ molecules.", "Our list of phases has no other structure of this formula, so none was compared.", "r²SCAN leaves the 4f electron of trivalent Ce at the Fermi level, which can make an insulator a metal. A partly filled 4f shell has several states in r²SCAN, and a calculation can end in one that is up to 0.1 eV per atom above the lowest.", "r²SCAN can give a metal moments that are too large, or that the real one lacks, and can choose the wrong order.", "The moment on Ce is the spin alone, without the orbital moment, which opposes the spin and is usually larger."], "caution": "Some of these results are doubtful; see the notes after them.", "values": {"formation_energy_eV_per_atom": -2.629, "energy_above_hull_meV_per_atom": 83, "cohesive_energy_eV_per_atom": 5.58, "band_gap_eV": 0.0, "states_at_fermi_level_per_eV_per_atom": 1.65, "unenhanced_sommerfeld_coefficient_mJ_per_K2_per_mol_of_atoms": 3.89, "density_g_per_cm3": 4.63, "volume_Å3_per_atom": 23.64, "magnetic_order": "ferromagnetic", "kind_of_order_is_decided_in_this_method": false, "net_moment_μB_per_formula_unit": 1.0, "dimensions_of_bonding": 3, "is_polar": false, "nearest_neighbours_Å": {"Ce–F": 2.37, "Ce–S": 2.77}, "neighbours": {"Ce": "1 F at 2.37 Å and 6 S (2 at 2.77, 2 at 2.83 and 2 at 2.88 Å)", "S1": "4 Ce at 2.83 Å", "S2": "4 Ce (2 at 2.77 and 2 at 2.88 Å)", "F": "2 Ce at 2.37 Å (180° apart)"}, "lowest_mixture_of_other_formulas": [{"formula": "CeSF", "space_group": "P4/nmm", "share_of_atoms": 0.5, "formation_energy_eV_per_atom": -3.359, "structure_is_from": "the Materials Project"}, {"formula": "Ce3S5", "space_group": "Pnma", "share_of_atoms": 0.333, "formation_energy_eV_per_atom": -2.314, "structure_is_by_analogy": true}, {"formula": "CeS3", "space_group": "P2_1/m", "share_of_atoms": 0.167, "formation_energy_eV_per_atom": -1.567, "structure_is_by_analogy": true}], "energy_above_that_mixture_meV_per_atom": 83}, "structure": {"cell": {"a": 6.436, "b": 12.638, "c": 6.976}, "sites": [["Ce", "8j", 0.2351, 0.13, 0], ["S", "4a", 0, 0, 0.25], ["S", "8g", 0, 0.2659, 0.25], ["F", "4d", 0.5, 0, 0]], "relaxed_in": "r²SCAN", "before_relaxation": {"source": "a calculated one from the Alexandria database", "space_group": "Ibam", "cell": {"a": 6.446, "b": 12.678, "c": 6.949}, "sites": [["Ce", "8j", 0.2351, 0.1302, 0], ["S", "4a", 0, 0, 0.25], ["S", "8g", 0, 0.2648, 0.25], ["F", "4d", 0.5, 0, 0]]}}, "notes_on_the_results": {"notes": ["The states at the Fermi level are averaged over about 0.1 eV. Its bands overlap so little that this average may be what gives it most of them, so they and the Sommerfeld coefficient are only rough.", "Another state ties with parallel spins, which are shown by convention.", "Through its 6 S and 1 F, Ce shares edges with 7 Ce, and corners with 5 Ce.", "The magnetic order is undecided, since the lowest states are too close to rank with confidence.", "Any gap is under 0.05 eV, as the valence and conduction bands touch or nearly do."]}, "run_times": {"relaxation_and_ground_state": ["The learned potential PET-MAD, first guess at the structure, which DFT may not use (12 atoms): 11 s on 4 vCPUs (AMD EPYC).", "r²SCAN single point, 6 runs (12 atoms): from 15 s (135 k-points, light settings) to 55 s (135 k-points, spin-polarised, light settings) on 4 vCPUs (Intel Xeon), summing to 3.6 min.", "r²SCAN single point, 12 runs (spin-polarised): from 11 s (12 atoms, 135 k-points, light settings) to 79 s (24 atoms, 192 k-points) on 16 vCPUs (Intel Xeon), summing to 6.0 min.", "r²SCAN relaxation, 2 runs (spin-polarised): 15 s (12 atoms, 128 k-points, 5 steps) and 67 s (24 atoms, 81 k-points, 4 steps) on 16 vCPUs (Intel Xeon).", "r²SCAN single point with band energies, 2 runs (12 atoms, 384 k-points, spin-polarised): 29 s (bands at 27 k-points) and 45 s (bands at 141 k-points) on 16 vCPUs (Intel Xeon).", "Together these used 2.5 vCPU-hours."]}}